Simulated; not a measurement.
{"formula": "La2Ag5Al3", "space_group": "P-4m2", "property": "plasma frequency and Fermi velocity", "method": {"name": "r²SCAN", "program": "The DFT code and BoltzTraP2 26.3.1", "known_error": "In our tests on 28 metals, its plasma frequencies missed the measured ones by 13% in the median and were mostly too high, most of all in the magnets Fe and FeSn, at 1.7 and 2.6 times the measured."}, "notes": ["BoltzTraP2 interpolated the bands from 594 irreducible k-points. The sums over the Fermi surface are at 300 K, without spin–orbit coupling. The plasma frequency is Drude's, unscreened. All electrons are taken to have one mean free path λ, which isn't calculated. Correlations that make electrons heavier are left out."], "values": {"plasma_frequency_eV": 3.61, "rms_fermi_velocity_1e5_m_per_s": 4.26, "resistivity_times_mean_free_path_1e-16_ohm_m2": 17.5, "lowest_plasma_frequency_eV": 2.86, "highest_plasma_frequency_eV": 3.92, "resistivity_times_mean_free_path_along_best_axis_1e-16_ohm_m2": 14.8, "resistivity_times_mean_free_path_along_worst_axis_1e-16_ohm_m2": 27.8}, "structure": {"cell": {"a": 4.36, "c": 11.483}, "sites": [["La", "2g", 0, 0.5, 0.2605], ["Ag", "1a", 0, 0, 0], ["Ag", "1b", 0.5, 0.5, 0], ["Ag", "1c", 0.5, 0.5, 0.5], ["Ag", "2g", 0, 0.5, 0.8514], ["Al", "1d", 0, 0, 0.5], ["Al", "2g", 0, 0.5, 0.6299]], "relaxed_in": "r²SCAN", "starting_structure": "a calculated one from the Alexandria database"}, "ground_state": {"method": "r²SCAN", "program": "dft", "energy_above_hull_meV_per_atom": 72, "magnetic_order": "none"}, "notes_on_the_results": {"notes": ["The plasma frequency is 3.92 eV in the ab plane and 2.86 along c, with a root mean square of 3.61. On their own k-mesh, these sums have 0.60 states per eV and atom at the Fermi level.", "The resistivity times λ is 14.8 × 10⁻¹⁶ Ω m² in the ab plane and 27.8 along c, with a harmonic mean of 17.5."]}, "run_times": {"this_property": ["r²SCAN single point with band energies (10 atoms, 196 k-points, bands at 45 k-points): 34 s on 4 vCPUs (Intel Xeon).", "r²SCAN single point with band energies, 6 runs (10 atoms, 196 k-points): from 12 s (bands at 105 k-points) to 30 s (bands at 243 k-points) on 16 vCPUs, summing to 1.8 min.", "BoltzTraP2, band interpolation and Boltzmann transport, 4 runs (10 atoms, 7 bands): from 4 s (45 irreducible k-points) to 8 s (594 irreducible k-points) on 4 vCPUs (Intel Xeon), summing to 25 s.", "Together these used 33 vCPU-minutes."]}}